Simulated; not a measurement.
{"formula": "Zr4CuZn", "space_group": "P4/mmm", "property": "electric field gradients and quadrupole couplings", "method": {"name": "r²SCAN", "program": "dft", "known_error": "In our tests on 74 crystals, 83 quadrupole couplings of various elements lay typically 10% from the measured ones, and within 25% four times in five, though small ones can be far off."}, "notes": ["The gradients are for atoms at rest. Vzz is the tensor's principal value of largest size. A coupling is the size of eQVzz/h, for the isotope's tabulated quadrupole moment Q (Stone, IAEA, INDC(NDS)-0833, 2021). A site's number counts its element's sites in the structure's order."], "caution": "Some of these results are doubtful; see the notes after them.", "structure": {"cell": {"a": 3.254, "c": 11.24}, "sites": [["Zr", "2g", 0, 0, 0.3421], ["Zr", "2h", 0.5, 0.5, 0.151], ["Cu", "1a", 0, 0, 0], ["Zn", "1d", 0.5, 0.5, 0.5]], "relaxed_in": "r²SCAN", "starting_structure": "a calculated one from the Open Quantum Materials Database"}, "values": {"sites": {"Zr1": {"Vzz_1e21_V_per_m2": -1.08, "asymmetry": 0.0, "isotope": "91Zr", "quadrupole_coupling_size_MHz": 4.61, "highest_NQR_line_MHz": 1.38}, "Zr2": {"Vzz_1e21_V_per_m2": 0.01}, "Cu": {"Vzz_1e21_V_per_m2": -3.22, "asymmetry": 0.0, "Vzz_axis": "along c", "isotope": "63Cu", "quadrupole_coupling_size_MHz": 17.1, "highest_NQR_line_MHz": 8.56}, "Zn": {"Vzz_1e21_V_per_m2": -0.82, "asymmetry": 0.0, "isotope": "67Zn", "quadrupole_coupling_size_MHz": 2.41, "highest_NQR_line_MHz": 0.723}}}, "ground_state": {"method": "r²SCAN", "program": "dft", "energy_above_hull_meV_per_atom": 11, "magnetic_order": "none"}, "notes_on_the_results": {"notes": ["By Löwdin's projections, Cu's d orbitals hold 9.67 electrons, and dxy + dx²−y² − (dxz + dyz)/2 − dz² is −0.02, with z along the axis of Vzz. These counts move charge from anions to cations, so they compare only between sites with like neighbours, and to about 0.03 electron. A positive imbalance makes Vzz more positive, but uneven p orbitals, which aren't counted, often outweigh it.", "At Zr1, Zr2 and Zn, a coarser mesh of k-points may change the gradient by up to a quarter, or by 0.04 × 10²¹ V/m² where it is small.", "At Zr2 the asymmetry comes out as 0.00, and 91Zr's coupling and highest NQR line as 0.041 and 0.012 MHz. Only Vzz is given as a value, and it shows only that the gradient is near zero, since in a metal so small a one may be mostly the k-mesh's noise."]}, "run_times": {"this_property": ["r²SCAN single point with electric field gradients (6 atoms, 3,240 k-points): 13 s on 16 vCPUs (AMD EPYC).", "r²SCAN single point with electric field gradients (6 atoms, 1,536 k-points): 20 s on 4 vCPUs (AMD EPYC).", "r²SCAN single point (6 atoms, 726 k-points): 14 s on 4 vCPUs (AMD EPYC).", "Together these used 5.7 vCPU-minutes."]}}